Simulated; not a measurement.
{"formula": "CaF2", "space_group": "Fm-3m", "property": "sound speeds, the Debye temperature, and rough estimates of the thermal conductivity", "method": {"name": "Christoffel's equation for sound, starting from the crystal as relaxed in PBE", "program": "dft", "run_in": "PBE", "by_quantity": ["Debye temperature, longitudinal speed of sound, transverse speed of sound: PBE, from the elastic constants"], "in_general": "The elastic constants, from strained cells in the ground state's own method, give the speeds and the Debye temperature. Cahill's model gives the conductivity of a glass, and Slack's formula a rough one for the crystal, with no scattering calculated and the anharmonicity guessed from Poisson's ratio. In our test on 51 measured crystals, with r²SCAN's elastic constants, Slack's was typically off by a factor of 2.6, either way. The ground state's own program gives the stresses. Our own scripts fit the elastic constants to them, and apply the published formulas."}, "values": {"longitudinal_sound_speed_of_a_polycrystal_in_km/s": 6.44, "shear_sound_speed_of_a_polycrystal_in_km/s": 3.5, "Debye_mean_of_the_sound_speeds_in_km/s": 3.86, "highest_sound_speed_in_any_direction_in_km/s": 7.05, "lowest_sound_speed_in_any_direction_in_km/s": 3.04, "acoustic_impedance_of_a_polycrystal_in_MRayl": 19.9, "Debye_temperature_from_the_elastic_constants_in_K": 478, "least_lattice_thermal_conductivity_at_300_K_by_Cahill's_model_in_W/(m_K)": 1.09, "lattice_thermal_conductivity_at_300_K_by_Slack's_formula_in_W/(m_K)": 11.7}, "structure": {"cell": {"a": 5.51}, "sites": [["Ca", "4a", 0, 0, 0], ["F", "8c", 0.25, 0.25, 0.25]], "relaxed_in": "PBE", "starting_structure": "a measured one from the Crystallography Open Database"}, "notes_on_the_results": {"notes": ["Sound, from the elastic constants by the DFT code's PBE: in a polycrystal 6.44 km/s lengthwise and 3.50 in shear, from a bulk modulus of 77.7 GPa, a shear modulus of 38.0 GPa and a density of 3.10 g/cm³. Its acoustic impedance is 19.9 MRayl.", "The three waves' speeds in km/s are 7.05, 3.04 and 3.04 along a. Over all directions they range from 3.04 to 7.05.", "Debye temperature: 478 K, from a mean speed of 3.86 km/s, which is over the single crystal's directions and weights the slowest waves most.", "Cahill's model gives 1.09 W/(m K) at 300 K for the conductivity that its lattice would have as a glass, which is roughly the least that it could have.", "Slack's formula gives 12 W/(m K) at 300 K, for 3 atoms in the primitive cell and a Grüneisen parameter of 1.71, which is only guessed from Poisson's ratio, 0.29. No scattering of phonons was calculated."]}, "run_times": {"this_calculation": ["PBE relaxation in a fixed cell for the elastic constants, 2 runs (3 atoms, 432 k-points): 2 s (3 steps) and 2 s (2 steps) on 4 vCPUs (Intel Xeon)."]}}